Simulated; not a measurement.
{"formula": "Sc6SnAs2Te3", "space_group": "C2/m", "property": "Mössbauer parameters", "of": {"nucleus": "119Sn"}, "method": {"name": "r²SCAN", "program": "dft", "known_error": "In our tests its isomer shifts missed 27 measured ones by 0.12 mm/s on average, and its splittings were typically a quarter off, and too large for tin(II)."}, "notes": ["The parameters are for atoms at rest. Velocities are for the γ ray of 23.87 keV. The splitting has the sign of eQVzz, for the excited level's tabulated quadrupole moment Q of −132 mb (Stone, IAEA, INDC(NDS)-0833, 2021).", "The isomer shift is against CaSnO₃ or SnO₂, from the density at the nucleus by a straight line that is fitted to the measured shifts of 27 sites. How well it ranks similar crystals hasn't been tested.", "Spin–orbit coupling is left out, which can move the gradients at and beside Sn and Te. In our tests it moved some heavy elements' by next to nothing, and Bi's in Bi₂Se₃ by over half."], "structure": {"cell": {"a": 17.795, "b": 4.038, "c": 8.212, "beta": 103.94}, "sites": [["Sc", "4i", 0.1659, 0, 0.1108], ["Sc", "4i", 0.1757, 0, 0.5666], ["Sc", "4i", 0.4904, 0, 0.752], ["Sn", "2a", 0, 0, 0], ["As", "4i", 0.332, 0, 0.6626], ["Te", "2c", 0, 0, 0.5], ["Te", "4i", 0.335, 0, 0.1666]], "relaxed_in": "r²SCAN", "starting_structure": "a calculated one from the Alexandria database"}, "values": {"sites": {"Sn": {"isomer_shift_mm_per_s": 1.92, "quadrupole_splitting_mm_per_s": 0.19, "Vzz_1e21_V_per_m2": -2.25, "asymmetry": 0.24, "Vzz_axis": "at 52° to its shortest bond (to Sc)"}}}, "ground_state": {"method": "r²SCAN", "program": "dft", "energy_above_hull_meV_per_atom": 45, "magnetic_order": "none"}, "notes_on_the_results": {"notes": ["At Sn, a coarser mesh of k-points changes the quadrupole splitting by 0.02 mm/s.", "By Löwdin's projections, Sn's valence shell holds 1.46 s and 3.50 p electrons, of which the p orbital along the axis of Vzz holds 1.19 electrons, and the two across it 1.15 each on average. These counts move charge from anions to cations, so they compare only between sites with like neighbours, and to about 0.03 electron. In our tests an imbalance of under 0.2 electron followed the gradient poorly. In a few test crystals an s electron was worth about +3.6 mm/s of shift, and a p electron −0.4."]}, "run_times": {"this_property": ["r²SCAN single point with electric field gradients, 2 runs (12 atoms): 21 s (288 k-points) and 38 s (756 k-points) on 16 vCPUs (AMD EPYC).", "r²SCAN single point (12 atoms, 288 k-points): 23 s on 16 vCPUs (AMD EPYC).", "Together these used 22 vCPU-minutes."]}}